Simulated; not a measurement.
{"material": "amorphous Ti₅₇Cu₃₃B₁₀", "nominal_atomic_percent": {"B": 10.0, "Cu": 33.0, "Ti": 57.0}, "how_its_cells_were_made": "The learned potential PET-MAD-S 1.6 cooled 6 melts of about 100 atoms (starting temperature 2700 to 3100 K) at 74 to 85 K/ps, with its pressure corrected to DFT's, to 45% of their starting temperature, and then to 300 K in a few ps. VASP, in r²SCAN at one k-point, without spin, then relaxed each glass's atoms and volume at 0 K. So fast a quench leaves more disorder than a real glass has, and the composition may really crystallise or unmix.", "cell": "Number 4 of 6. One cell's values scatter about the glass's.", "atoms_in_the_cell": {"B": 10, "Cu": 34, "Ti": 58}, "structure": {"method": "A learned potential's quench, relaxed in r²SCAN by VASP.", "cubic_cell_side_angstrom": 11.29, "positions_angstrom": {"B": [[9.93, 3.85, 7.97], [2.87, 1.79, 3.91], [2.32, 4.46, 1.97], [6.32, 8.33, 4.36], [7.01, 3.55, 2.29], [0.48, 6.93, 6.81], [4.21, 9.57, 1.57], [1.98, 0.57, 6.85], [9.94, 2.1, 8.26], [8.62, 2.19, 11.14]], "Cu": [[6.32, 5.05, 9.12], [2.8, 6.33, 2.56], [8.24, 9.54, 10.27], [9.91, 1.45, 3.66], [10.97, 3.46, 4.27], [3.58, 4.4, 0.32], [3.49, 11.22, 4.76], [0.89, 1.86, 2.65], [5.17, 6.43, 7.2], [8.83, 10.69, 3.17], [7.43, 10.15, 1.27], [10.09, 5.42, 0.43], [9.67, 6.97, 7.64], [0.95, 0.07, 0.7], [3.27, 2.6, 2.06], [5.15, 4.3, 5.24], [3.49, 7.7, 0.48], [5.75, 0.36, 5.79], [2.12, 3.74, 9.59], [4.61, 11.19, 9.71], [0.2, 8.68, 7.81], [6.64, 6.21, 4.51], [0.7, 1.32, 9.88], [5.58, 1.41, 8.08], [1.11, 8.76, 0.87], [9.34, 6.0, 4.2], [8.92, 5.39, 9.44], [7.71, 1.14, 4.58], [1.99, 10.25, 8.47], [6.64, 2.64, 6.3], [0.06, 10.03, 9.99], [5.5, 2.84, 1.1], [2.95, 1.47, 11.16], [9.97, 10.95, 5.4]], "Ti": [[7.5, 1.34, 1.92], [7.7, 5.67, 2.21], [1.4, 6.0, 0.24], [1.47, 9.81, 5.63], [1.13, 3.17, 0.55], [9.48, 2.52, 6.13], [0.3, 5.6, 8.79], [11.12, 0.18, 7.54], [4.96, 2.89, 10.07], [10.66, 7.44, 2.36], [5.42, 7.63, 2.39], [10.8, 5.08, 6.08], [0.92, 1.26, 5.05], [4.74, 9.0, 5.68], [7.88, 2.88, 8.86], [4.99, 0.38, 1.04], [8.19, 8.32, 3.2], [0.71, 2.91, 7.43], [4.51, 8.46, 8.82], [6.5, 9.88, 8.15], [7.97, 5.02, 6.98], [4.7, 3.92, 7.66], [7.21, 7.37, 9.14], [2.92, 1.58, 8.6], [10.32, 7.63, 10.25], [3.58, 2.15, 6.01], [0.11, 10.29, 3.18], [10.17, 8.3, 5.41], [1.3, 6.88, 4.71], [4.11, 6.54, 4.79], [10.13, 1.11, 1.08], [7.48, 4.06, 11.28], [0.26, 5.12, 2.58], [10.33, 3.32, 10.24], [8.06, 0.66, 7.43], [5.64, 10.31, 3.3], [5.63, 6.12, 0.14], [9.35, 3.37, 2.02], [7.6, 9.96, 5.44], [3.55, 5.83, 9.41], [8.17, 7.31, 0.45], [9.96, 9.63, 0.93], [9.48, 0.51, 9.81], [5.79, 9.03, 11.17], [2.69, 7.78, 7.07], [6.89, 0.79, 10.44], [9.08, 9.48, 7.89], [7.39, 7.66, 6.43], [2.91, 10.08, 11.02], [5.25, 1.96, 3.7], [1.74, 7.87, 9.66], [2.41, 4.0, 4.21], [4.95, 4.76, 2.6], [2.77, 8.76, 3.12], [2.77, 11.28, 2.43], [3.99, 10.77, 7.23], [2.27, 5.21, 6.81], [7.66, 3.86, 4.34]]}}, "density": {"method": "The volume that VASP's r²SCAN gave after the learned potential's quench.", "known_error": "Against 31 measured amorphous metals it was 3% high on average, and its root-mean-square error in a change was 9%.", "g_per_cm3": 5.82}, "resistivity": {"method": "Calculated by the Kubo–Greenwood formula, in r²SCAN without spin, by our plane-wave PAW DFT code, at 500 eV on a shifted 3×3×3 mesh. The formula's delta function is broadened to a half-width of 0.1 eV at 1/e of its height. The conductivity is averaged over the axes. The structure is VASP's relaxed one, with no thermal motion, so the temperature enters only by the Fermi function. Spin–orbit coupling, localisation beyond the cell, and a real sample's impurities, voids and surfaces are left out.", "known_error": "It narrowly missed our bar on 93 measured amorphous metals with under 40% of Mn, Fe and Co. It was about 10% low on average, and the root-mean-square error of the logarithm was 26% (32% among films), against 53% for one constant. By a split made afterwards, the 71 that are based on transition metals give 21% against 28%, with 83% of clearly different pairs in the right order, where our bar is 85%. All ten that measure over 300 µΩ cm came out at 0.4 to 0.7 of that. Only one of the 93 held nitrogen, and none was a boride or phosphide of an early transition metal.", "at_300_k_microohm_cm": 187.0, "at_other_broadenings_microohm_cm": {"0.05 eV": 195.0, "0.2 eV": 188.0, "0.4 eV": 178.0}, "notes_on_the_results": {"cautions": ["Among the checked alloys that were calculated at 100 to 200 µΩ cm, one constant did as well as this method (22%), so a small difference from another such alloy may not be real."]}}, "density_of_states": {"method": "Our sums over the same levels, in r²SCAN without spin, by our plane-wave PAW DFT code, each broadened by exp(−x²/s²) with s = 0.15 eV, and counting both spins.", "known_error": "It wasn't checked against measurements. A measured Sommerfeld coefficient is larger than the bare one, by the electrons' coupling to vibrations and spins.", "at_the_fermi_level_per_ev_and_atom": 0.91}, "run_times": ["r²SCAN ground state and Kubo–Greenwood sums in our DFT code (102 atoms): 276 s on 16 vCPUs (AMD EPYC)."]}